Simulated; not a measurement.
{"formula": "Cu3Nb2O8", "space_group": "P-1", "property": "a calculation that gave no result", "of": {"calculation": "a search for hops corrected by DFT", "settings": {"ion": "Cu", "by": "interstitial", "directions": 3}}, "method": {"name": "a search for hops corrected by DFT, for the crystal as relaxed in r²SCAN", "program": "UPET 0.3.1, and the DFT code"}, "notes": ["Those differ slightly, which adds to the error of any difference between the runs, and can by itself fail a check.", "The remaining notes are on the crystal's structure and ground state.", "r²SCAN can choose the wrong magnetic order, or give one to a crystal that really has none."], "caution": "The crystal's structure or ground state is in some doubt; see the notes after the results.", "structure": {"cell": {"a": 5.185, "b": 5.467, "c": 6.037, "alpha": 73.08, "beta": 82.57, "gamma": 66.14}, "sites": [["Cu", "1a", 0, 0, 0], ["Cu", "2i", 0.4613, 0.0685, 0.24], ["Nb", "2i", 0.2202, 0.542, 0.6538], ["O", "2i", 0.1711, 0.3112, 0.4008], ["O", "2i", 0.2384, 0.2021, 0.8987], ["O", "2i", 0.2655, 0.7448, 0.833], ["O", "2i", 0.3621, 0.7379, 0.3689]], "relaxed_in": "r²SCAN", "starting_structure": "a calculated one from the Materials Project"}, "ground_state": {"method": "r²SCAN", "program": "dft", "energy_above_hull_meV_per_atom": 28, "magnetic_order": "antiferromagnetic"}, "notes_on_the_results": {"notes": ["No barrier is given for interstitial Cu in all three directions, since DFT didn't settle the saddle in 10 steps from the learned potential's structure. The search ran in the learned potential PET-OMat, in a supercell of 78 atoms that repeats every 9.0 Å, with the crystal's lattice held. The interstitial is made by adding Cu²⁺, against a uniform background charge. As the potential relaxes it in this supercell, without DFT, the interstitial can rest in several forms. Form A is at (0.25, 0.56, 0.12), with 3 O at 1.90 to 2.16 Å, 2 more O at 2.33 to 2.36 Å and 2 Cu at 2.55 Å. Form B, which is as low, is a pair of Cu atoms 2.61 Å apart that share one Cu1 site. Form C, which is 0.12 eV higher, is at (0.50, 0.50, 0.00), with 2 O at 1.84 Å and 2 Cu at 2.59 Å. Form D, which is 0.46 eV higher, is a pair of Cu atoms 2.48 Å apart that share one Cu2 site. In r²SCAN, form A is the lowest, and form B is 0.15 eV higher and form C is 0.50 eV higher. Energies are counted from the interstitial's lowest form, and the potential's values, in the same supercell, are in brackets. Those values, all of the potential's other figures below and the lengths of the hops come from structures that the potential relaxed and DFT didn't. The interstitial's hops calculated in r²SCAN are one from form A to form D, in which 3 atoms move together, by 3.19, 2.65 and 1.67 Å, with its saddle at 0.73 eV (0.59); one from form A to form D, in which 2 atoms move, but not in step, by 3.53 and 1.19 Å, at 0.91 eV (0.89); one from form A to form C, of 1.37 Å, at 1.02 eV (0.15); one from form D to form C, in which 2 atoms move together, by 1.19 and 0.98 Å, at 1.20 eV (0.57); one from form B to form D, in which 3 atoms move, but not in step, by 2.75, 1.67 and 1.32 Å, at 2.21 eV (0.84). DFT's steps broke off before they had settled the saddle at 1.02 eV and the saddle at 2.21 eV, so each of those energies is only the last step's, and is no result. The potential's own energies, on structures that it relaxed and DFT didn't, give 0.84 eV in this supercell. DFT has no energy for the saddle that limits the path, so none of its figures counts as a value. For such a defect a potential can be much farther from DFT than for a simple ion in a salt. In the supercell the potential has 0.15 eV for the saddle that limits its own easiest path, and on the same structures, with no atom moved, a second potential, MACE-MPA-0, has 0.13 eV.", "The remaining notes are on the crystal's structure and ground state.", "Without a U, the gap in r²SCAN of a compound with moments on an open d shell can be several times too narrow."]}, "run_times": {"this_calculation": ["The learned potential PET-OMat, relaxations and nudged elastic bands for an interstitial's hops, then single points of the smaller cell in MACE-MPA-0 (79 atoms, at least 26 paths, minima and saddles relaxed again with 313 atoms): 91 min on 16 vCPUs (AMD EPYC).", "The learned potential PET-OMat, finite-difference Hessian to precondition DFT's steps, 8 runs (79 atoms): 46 to 89 s each on 4 vCPUs, summing to 8.7 min.", "r²SCAN single point, 22 runs (79 atoms, 1 k-point, spin-polarised, charged cell): 49 to 88 s each on 4 vCPUs (AMD EPYC), summing to 24 min.", "r²SCAN single point, 31 runs (79 atoms, 1 k-point, spin-polarised, charged cell): 40 to 66 s each on 4 vCPUs, summing to 26 min.", "r²SCAN single point, 4 runs (79 atoms, 1 k-point, spin-polarised, charged cell): 3.5 to 5.9 min each on 4 vCPUs, summing to 17 min.", "Together these used 29 vCPU-hours."]}}